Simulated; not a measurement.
{"series": "Ions by the loss of Br from CBrIₙ, in the gas", "what_changes": "the number of I ligands, n", "about": "These values are gathered from the members' own records, and the series may have further members that aren't given here. A pair of members is compared in the methods that have both. The methods disagree on it if two put it in opposite orders, each by more than any stated margin, and it's otherwise too close to tell if one is within that margin. Signs are counted likewise. A percentage is null where the mean size is within the margin. Agreement between methods doesn't show that they're right.", "quantities": [{"quantity": "the threshold at 0 K of dissociative attachment, with the electron on what is lost, in eV", "methods_and_checks": ["A threshold is the least energy that an electron has to bring for the parts at rest, with no barrier or resonance calculated, and a negative one means that the step gives out energy. Single points in PySCF, in a triple-zeta basis with diffuse functions (quadruple zeta for CCSD(T)), on ωB97X-D3(BJ) structures, with a shared spin–orbit shift and, unless the value is vertical, zero-point energy. A member may never have been made. Each ion has the lowest form that any start reached. Other isomers weren't searched for, and may lie lower. Thresholds of attachment aren't checked against measurements."], "members": [{"member": "e⁻ + CBr → C + Br⁻", "ωB97M-V": 0.08, "PBE0-D3(BJ)": 0.3, "r²SCAN-D4": 0.26, "B2GP-PLYP-D3(BJ)": 0.04, "CCSD(T)": 0.06}, {"member": "e⁻ + CBrI → CI + Br⁻", "ωB97M-V": -0.55, "PBE0-D3(BJ)": -0.48, "r²SCAN-D4": -0.53, "B2GP-PLYP-D3(BJ)": -0.55, "CCSD(T)": -0.6}, {"member": "e⁻ + CBrI2 → CI2 + Br⁻", "ωB97M-V": -0.78, "PBE0-D3(BJ)": -0.61, "r²SCAN-D4": -0.76, "B2GP-PLYP-D3(BJ)": -0.72, "CCSD(T)": -0.9}, {"member": "e⁻ + CBrI3 → CI3 + Br⁻", "ωB97M-V": -1.09, "PBE0-D3(BJ)": -1.17, "r²SCAN-D4": -1.35, "B2GP-PLYP-D3(BJ)": -1.03, "CCSD(T)": -1.12}], "agreement": {"margin": 0.05, "all methods": {"on_each_member's_sign": {"agree": 3, "disagree": 0, "too_close_to_tell": 1}, "on_each_pair's_order": {"agree": 6, "disagree": 0}}, "PBE0-D3(BJ) against ωB97M-V": {"on_each_member's_sign": {"agree": 4, "disagree": 0}, "on_each_pair's_order": {"agree": 6, "disagree": 0}, "mean_difference": 0.095, "mean_absolute_difference_as_percent_of_the_mean_size": 21.6, "mean_absolute_difference_in_changes_between_members_as_percent_of_their_mean_size": 26.7}, "r²SCAN-D4 against ωB97M-V": {"on_each_member's_sign": {"agree": 4, "disagree": 0}, "on_each_pair's_order": {"agree": 6, "disagree": 0}, "mean_difference": -0.01, "mean_absolute_difference_as_percent_of_the_mean_size": 19.2, "mean_absolute_difference_in_changes_between_members_as_percent_of_their_mean_size": 35.3}, "B2GP-PLYP-D3(BJ) against ωB97M-V": {"on_each_member's_sign": {"agree": 3, "disagree": 0, "too_close_to_tell": 1}, "on_each_pair's_order": {"agree": 6, "disagree": 0}, "mean_difference": 0.02, "mean_absolute_difference_as_percent_of_the_mean_size": 6.4, "mean_absolute_difference_in_changes_between_members_as_percent_of_their_mean_size": 9.6}, "CCSD(T) against ωB97M-V": {"on_each_member's_sign": {"agree": 4, "disagree": 0}, "on_each_pair's_order": {"agree": 6, "disagree": 0}, "mean_difference": -0.055, "mean_absolute_difference_as_percent_of_the_mean_size": 8.8, "mean_absolute_difference_in_changes_between_members_as_percent_of_their_mean_size": 8.6}}}, {"quantity": "the threshold at 0 K of dissociative ionisation, in eV", "methods_and_checks": ["A threshold is the least energy that an electron has to bring for the parts at rest, with no barrier or resonance calculated, and a negative one means that the step gives out energy. Single points in PySCF, in a triple-zeta basis with diffuse functions (quadruple zeta for CCSD(T)), on ωB97X-D3(BJ) structures, with a shared spin–orbit shift and, unless the value is vertical, zero-point energy. A member may never have been made. Each ion has the lowest form that any start reached. Other isomers weren't searched for, and may lie lower. The check that follows covers only the members that are marked as within it. On 16 measured thresholds of dissociative ionisation (of halomethanes, three hydrides and three carbonyls), ωB97M-V is off by a mean of 0.25 eV (2.1%), which passes the limit of 3% that was set beforehand, as do its trends."], "members": [{"member": "e⁻ + CBr → C⁺ + Br + 2 e⁻", "ωB97M-V": 14.62, "PBE0-D3(BJ)": 15.08, "r²SCAN-D4": 15.26, "B2GP-PLYP-D3(BJ)": 14.6, "CCSD(T)": 14.52}, {"member": "e⁻ + CBrI → CI⁺ + Br + 2 e⁻", "note": "It's within the check.", "ωB97M-V": 11.23, "PBE0-D3(BJ)": 11.51, "r²SCAN-D4": 11.52, "B2GP-PLYP-D3(BJ)": 11.15, "CCSD(T)": 11.05}, {"member": "e⁻ + CBrI2 → CI2⁺ + Br + 2 e⁻", "ωB97M-V": 10.64, "PBE0-D3(BJ)": 10.67, "r²SCAN-D4": 10.54, "B2GP-PLYP-D3(BJ)": 10.52, "CCSD(T)": 10.51}, {"member": "e⁻ + CBrI3 → CI3⁺ + Br + 2 e⁻", "note": "It's within the check.", "ωB97M-V": 9.67, "PBE0-D3(BJ)": 9.57, "r²SCAN-D4": 9.41, "B2GP-PLYP-D3(BJ)": 9.55, "CCSD(T)": 9.6}], "agreement": {"margin": 0.05, "all methods": {"on_each_member's_sign": {"agree": 4, "disagree": 0}, "on_each_pair's_order": {"agree": 6, "disagree": 0}}, "PBE0-D3(BJ) against ωB97M-V": {"on_each_member's_sign": {"agree": 4, "disagree": 0}, "on_each_pair's_order": {"agree": 6, "disagree": 0}, "mean_difference": 0.167, "mean_absolute_difference_as_percent_of_the_mean_size": 1.9, "mean_absolute_difference_in_changes_between_members_as_percent_of_their_mean_size": 12.5}, "r²SCAN-D4 against ωB97M-V": {"on_each_member's_sign": {"agree": 4, "disagree": 0}, "on_each_pair's_order": {"agree": 6, "disagree": 0}, "mean_difference": 0.142, "mean_absolute_difference_as_percent_of_the_mean_size": 2.8, "mean_absolute_difference_in_changes_between_members_as_percent_of_their_mean_size": 20.0}, "B2GP-PLYP-D3(BJ) against ωB97M-V": {"on_each_member's_sign": {"agree": 4, "disagree": 0}, "on_each_pair's_order": {"agree": 6, "disagree": 0}, "mean_difference": -0.085, "mean_absolute_difference_as_percent_of_the_mean_size": 0.7, "mean_absolute_difference_in_changes_between_members_as_percent_of_their_mean_size": 2.2}, "CCSD(T) against ωB97M-V": {"on_each_member's_sign": {"agree": 4, "disagree": 0}, "on_each_pair's_order": {"agree": 6, "disagree": 0}, "mean_difference": -0.12, "mean_absolute_difference_as_percent_of_the_mean_size": 1.0, "mean_absolute_difference_in_changes_between_members_as_percent_of_their_mean_size": 2.3}}}, {"quantity": "the threshold at 0 K of dissociative attachment, with the electron on what remains, in eV", "methods_and_checks": ["A threshold is the least energy that an electron has to bring for the parts at rest, with no barrier or resonance calculated, and a negative one means that the step gives out energy. Single points in PySCF, in a triple-zeta basis with diffuse functions (quadruple zeta for CCSD(T)), on ωB97X-D3(BJ) structures, with a shared spin–orbit shift and, unless the value is vertical, zero-point energy. A member may never have been made. Each ion has the lowest form that any start reached. Other isomers weren't searched for, and may lie lower. Thresholds of attachment aren't checked against measurements."], "members": [{"member": "e⁻ + CBr → C⁻ + Br", "ωB97M-V": 1.99, "PBE0-D3(BJ)": 2.16, "r²SCAN-D4": 2.11, "B2GP-PLYP-D3(BJ)": 2.1, "CCSD(T)": 2.08}, {"member": "e⁻ + CBrI → CI⁻ + Br", "ωB97M-V": 0.92, "PBE0-D3(BJ)": 0.98, "r²SCAN-D4": 0.93, "B2GP-PLYP-D3(BJ)": 0.96, "CCSD(T)": 0.97}, {"member": "e⁻ + CBrI2 → CI2⁻ + Br", "ωB97M-V": 0.24, "PBE0-D3(BJ)": 0.35, "r²SCAN-D4": 0.21, "B2GP-PLYP-D3(BJ)": 0.31, "CCSD(T)": 0.18}, {"member": "e⁻ + CBrI3 → CI3⁻ + Br", "ωB97M-V": -0.23, "PBE0-D3(BJ)": -0.23, "r²SCAN-D4": -0.43, "B2GP-PLYP-D3(BJ)": -0.18, "CCSD(T)": -0.32}], "agreement": {"margin": 0.05, "all methods": {"on_each_member's_sign": {"agree": 4, "disagree": 0}, "on_each_pair's_order": {"agree": 6, "disagree": 0}}, "PBE0-D3(BJ) against ωB97M-V": {"on_each_member's_sign": {"agree": 4, "disagree": 0}, "on_each_pair's_order": {"agree": 6, "disagree": 0}, "mean_difference": 0.085, "mean_absolute_difference_as_percent_of_the_mean_size": 10.1, "mean_absolute_difference_in_changes_between_members_as_percent_of_their_mean_size": 7.6}, "r²SCAN-D4 against ωB97M-V": {"on_each_member's_sign": {"agree": 4, "disagree": 0}, "on_each_pair's_order": {"agree": 6, "disagree": 0}, "mean_difference": -0.025, "mean_absolute_difference_as_percent_of_the_mean_size": 10.7, "mean_absolute_difference_in_changes_between_members_as_percent_of_their_mean_size": 13.6}, "B2GP-PLYP-D3(BJ) against ωB97M-V": {"on_each_member's_sign": {"agree": 4, "disagree": 0}, "on_each_pair's_order": {"agree": 6, "disagree": 0}, "mean_difference": 0.0675, "mean_absolute_difference_as_percent_of_the_mean_size": 8.0, "mean_absolute_difference_in_changes_between_members_as_percent_of_their_mean_size": 3.1}, "CCSD(T) against ωB97M-V": {"on_each_member's_sign": {"agree": 4, "disagree": 0}, "on_each_pair's_order": {"agree": 6, "disagree": 0}, "mean_difference": -0.0025, "mean_absolute_difference_as_percent_of_the_mean_size": 8.6, "mean_absolute_difference_in_changes_between_members_as_percent_of_their_mean_size": 8.9}}}]}